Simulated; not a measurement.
{"formula": "Ti(SO4)2", "space_group": "C2/m", "property": "refractive index and optical absorption", "method": {"name": "r²SCAN+rVV10 by independent particles, moved to HSE06's gap, without excitons, local fields, phonons or spin–orbit coupling", "program": "dft", "known_error": "In our tests on 54 crystals with direct gaps over 1.2 eV, it missed the refractive index measured below the gap by 3% on average, while Abbe numbers were about a quarter too high, and absorption near the edge was often only half the measured."}, "notes": ["Local fields would lower the index and the absorption most for light polarised perpendicular to its chains.", "The onsets share the error of HSE06's gap. In our tests on 25 oxides of early transition metals to which it gave 2 to 4 eV, HSE06 missed the measured gap, mostly an edge of absorption, by 0.4 eV on average, and was usually too wide.", "Coordinates of k are in the reciprocal axes of the conventional cell.", "The remaining notes are on the crystal's structure and ground state.", "The gap in r²SCAN+rVV10 is typically 20 to 30% too narrow, by our tests."], "caution": "The crystal's structure or ground state is in some doubt; see the notes after the results.", "structure": {"cell": {"a": 9.361, "b": 6.48, "c": 4.623, "beta": 98.99}, "sites": [["Ti", "2a", 0, 0, 0], ["S", "4i", 0.1976, 0, 0.6615], ["O", "4i", 0.1537, 0, 0.3361], ["O", "4i", 0.35, 0, 0.7385], ["O", "8j", 0.1205, 0.1786, 0.7847]], "relaxed_in": "r²SCAN+rVV10", "starting_structure": "a calculated one from the Alexandria database"}, "values": {"refractive_index_at_long_wavelengths": 1.82, "electronic_permittivity": 3.32, "refractive_index_at_589_nm": 1.87, "refractive_index_at_589_nm_by_polarisation": {"along b": 1.67, "at 44° from a": 1.91, "at 35° from c": 2.02}, "birefringence_at_long_wavelengths": 0.313, "birefringence_at_589_nm": 0.353, "abbe_number": 22, "onset_of_direct_absorption_at_1_per_μm_eV": 3.99, "onset_above_band_gap_eV": 0.07, "onset_of_direct_absorption_at_10_per_μm_eV": 4.43, "direct_absorption_at_589_nm_per_μm": 0, "efficiency_of_an_ideal_solar_cell_0.5_μm_thick_by_direct_absorption_percent": 0.0}, "ground_state": {"method": "r²SCAN+rVV10", "program": "dft", "energy_above_hull_meV_per_atom": 106, "magnetic_order": "none"}, "notes_on_the_results": {"notes": ["Every transition is moved up by 1.37 eV, which makes the least direct gap 3.96 eV, as in HSE06. The band gap in HSE06 is 3.92 eV, and without phonons nothing is absorbed between the two.", "The transition across r²SCAN+rVV10's least direct gap, at the zone-boundary point k = (0, 0, 0.5), is weak: its Kane energy 2|p|²/m is 0.04 eV, as a mean over polarisations. The first transition at that point whose mean Kane energy is 1 eV or more lies 2.67 eV higher.", "Some polarisation reaches 1 per μm at 3.96 eV, and at 4.11 eV all of them do, a spread of 0.15 eV. The first polarisation lies at 22° from c and the last along b, 90° apart.", "Up to 11 eV, the mean ε₂, smoothed by 0.1 eV, has 7 peaks, of which the lowest in energy and the most prominent are 4.9 at 4.8 eV, 4.9 at 7.4 eV, 1.4 at 8.6 eV and 1.5 at 10.2 eV.", "The remaining notes are on the crystal's structure and ground state.", "The crystal's relaxation moved far from the starting structure.", "The crystal lies 106 meV per atom above another structure of this formula, one from our own calculations in space group P-3."]}, "run_times": {"this_property": ["HSE06 single point with band energies (11 atoms, 64 k-points, bands at 1 k-point): 8 s on 16 vCPUs (Intel Xeon).", "r²SCAN+rVV10 single point with independent-particle optics (11 atoms, 126 k-points, 73 bands, k·p interpolation between the k-points): 22 s on 4 vCPUs (AMD EPYC).", "r²SCAN+rVV10 single point with independent-particle optics (11 atoms, 126 k-points, 1 k-point for the optics, 23 empty bands): 12 s on 4 vCPUs (AMD EPYC).", "Together these used 4.4 vCPU-minutes."]}}